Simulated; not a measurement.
{"subject": "GaP with Sn on 3.12% of the Ga sites (7.7×10²⁰ cm⁻³)", "series": ["Dopants on 3.12% of the Ga sites of GaP (7.7×10²⁰ cm⁻³)", "Sn on Ga in GaP"], "host": {"name": "GaP", "space_group": "F-43m", "conventional_vectors_ang": {"a": [5.452, 0.0, 0.0], "b": [0.0, 5.452, 0.0], "c": [0.0, 0.0, 5.452]}, "about": "Its lattice was relaxed beforehand in our DFT code, with r²SCAN.", "conduction_edge_at": "0.86 of the way from Γ to X", "valence_edge_at": "Γ"}, "cell": {"about": "One neutral dopant in a periodic cell with the undoped lattice, so the dopants form an ordered array, all of them substitutional, with no pairs, clusters or compensating defects. It doesn't show whether so much can be dissolved, or how much of it would be active in a real sample. In particular, one neutral dopant can't form a negative DX centre by taking another's electron.", "formula": "Ga31P32Sn", "nearest_dopants_apart_ang": 10.9, "vectors_ang": [[10.904, 0.0, 0.0], [0.0, 10.904, 0.0], [0.0, 0.0, 10.904]]}, "structure": {"method": "r²SCAN in VASP 6.6.1 (our patched build), on a k-mesh of 3×3×3, through Γ, with our own optimiser. PBEsol first relaxed 6 starts with no symmetry in a cell of 64 atoms: the dopant on its site, with its neighbours moved out or in, with a bond broken in either of two ways, and shaken. r²SCAN then relaxed the lowest few there, each with the symmetry that it nearly had, and the best once more with no symmetry and a bond stretched. A form with less symmetry is taken only if it's lower by about 0.03 eV. In r²SCAN, a dopant whose valence differs from the replaced atom's began with a moment, and unless one is given lost it, or was lower without it. A hybrid's own relaxation, which wasn't run, might trap a carrier that this leaves free.", "site": "Ga site, beside 4 P", "point_group": "-43m", "keeps_the_site's_symmetry": true, "dopant's_move_ang": 0.0, "bonds_ang": ["P 2.500", "P 2.500", "P 2.500", "P 2.500"], "the_replaced_atom's_bonds_ang": ["P 2.361", "P 2.361", "P 2.361", "P 2.361"], "atoms_near_the_dopant_ang": ["Sn 0.000 0.000 0.000", "P -1.443 -1.443 1.443", "P -1.443 1.443 -1.443", "P 1.443 -1.443 -1.443", "P 1.443 1.443 1.443", "Ga -0.019 2.760 2.760", "Ga 0.019 2.760 -2.759", "Ga 0.019 -2.759 2.760", "Ga -0.019 -2.759 -2.759", "Ga 2.760 -0.019 2.760", "Ga 2.760 0.019 -2.759", "Ga 2.760 2.760 -0.019", "Ga 2.760 -2.759 0.019", "Ga -2.759 0.019 2.760", "Ga -2.759 -0.019 -2.759", "Ga -2.759 2.760 0.019", "Ga -2.759 -2.759 -0.019"]}, "lattice_strain": {"method": "r²SCAN in VASP 6.6.1 (our patched build): the doped cell's stress, less the undoped cell's and corrected for the plane waves' cutoff and the forces left on its atoms, over the host's stiffness. This is the strain that would free the cell, to first order, averaged over the dopant's orientations. It includes the free carriers' own effect. The bands below are at the undoped lattice, and the gap's further change is the undoped host's under this strain, in r²SCAN.", "known_error": "Against measured lattices, for 17 dopants in Si, Ge, diamond, GaAs, GaSb and two oxides, the median error in the strain over the dopants' density was 0.25 Å³, or 9%, with every sign right, which passed our check. In those oxides, Nb's in SrTiO₃ was 1% too large, and Sn's in In₂O₃ 37% too small. It has no layered host. ", "mean_linear_strain_percent": 0.242, "linear_strain_over_the_dopants'_density_ang3": 3.14, "gap's_further_change_eV": 0.012}, "bands": {"method": "Each method is a self-consistent run in VASP 6.6.1 (our patched build) on the structure above, with a Gaussian smearing of 0.08 eV and no spin–orbit coupling. Our own script unfolds its orbitals by projecting them on the host's Bloch states. A doped cell's band edge is where most of the weight of the host's edge state has gone, so the dopant's own states may lie in the gap beyond it. Where the dopant splits degenerate states, an edge or valley is the mean of those that fold onto one k-point of the cell. Changes are from the same cell with no dopant, and an edge's own shift is against the mean potential at the cores of the host's atoms beyond the dopant's neighbours. A share on an atom is that of the weight within all the atoms' spheres. Carriers count as free where over half of their orbital (or 35%, if that gives a whole number of them) lies on the host's few states nearest the edge, or nearly all on its nearest dozen, and the edge itself holds some. Two filled orbitals that share one such state evenly count as one. The plane waves reach 430 eV, with the PAW files Ga_d_GW, P_GW and Sn_d. The undoped host's Fermi surface for that many carriers comes from fine k-meshes of its primitive cell, in the same method, at 0 K, and gives the rigid bands' values. The unfolded band's shift and slope at 4 pairs of k-points then give the values with the dopant, and those with the same carriers in a uniform background in its place. Those points lie away from the array's Bragg planes, on HSE06's surface for the nearest of 0.5, 1, 2 or 3 carriers in the cell. An ordered array also slows an orbital just by mixing in the host's states that it folds nearby, as a random alloy wouldn't. So the slope is divided by that which the same mixture of up to 14 of the nearest would have in the rigid bands. The Fermi level and the edges keep the array's repulsion between those states, except among nearly level ones, whose mean is taken. The optical mass is ne²/ε₀ωp², with ωp unscreened, so a measured plasma edge lies lower by about √ε∞. It has no enhancement by phonons. None of these functionals has the carriers' dynamical screening, which narrows a real doped crystal's gap, and only the hybrid has part of their exchange.", "known_error": "The masses missed our check against measured plasma energies: for 10 pairs of host and dopant, HSE06's median error was 32%, and the meta-GGAs' 19 to 34%. In HSE06, Mo in In₂O₃ got no mass, and counts as a miss. P in Ge was within 1%, Sn in In₂O₃ about 10% too light, C in GaAs 45% too heavy, and Nb in SrTiO₃ 65% too light. Two labs' masses for Al in ZnO themselves differ by a factor of 1.8. The rise of the absorption edge, or of the Fermi level over the valence edge, missed our check: for 10 donors in oxides and GaN, HSE06's was always above the measured one, by a median of 0.24 eV, or 82%, and the meta-GGAs' by 0.23 to 0.29 eV. It had the right order in 39 of the 41 pairs of one lab's samples that differ by over 0.05 eV. The gap's narrowing by carriers missed our check: for Si in β-Ga₂O₃ and Zn in GaAs, HSE06 gave only about 12% of that inferred from measurements, and the meta-GGAs about 5%. In our tests on F in ZnO and Al in Si, a cutoff of 620 eV with finer grids moved the meta-GGAs' change of gap, Fermi level and mass by at most 1%. For Al in 54 atoms of Si, a finer k-mesh moved HSE06's by 3%, 1% and under 1%. The array's shape matters. For 147 dopants in two shapes of cell, scaled to one concentration, r²SCAN's change of gap differed by a median of 0.012 eV (28% of it), and for one in ten by over 0.04 eV, or more than its own size. Between two shapes of cell, for 120 donors and acceptors in r²SCAN, the dopant's effect on the Fermi level differed by a median of 0.006 eV (2% of its depth), and for one in ten by over 0.04 eV (9%). Its effect on the mass differed by under 4% of the mass for nine in ten. ", "HSE06, a screened hybrid": {"k_mesh": "2×2×2, shifted off Γ", "spin": "It was run without spin.", "outcome": "Each dopant gives 1 free electron to the host's conduction band, or 7.7×10²⁰ cm⁻³.", "undoped_gap_eV": 2.262, "gap_change_eV": -0.053, "conduction_edge": {"shift_eV": -0.085, "weight_kept_percent": 97, "on_the_dopant_percent": 6.1}, "valence_edge": {"shift_eV": -0.032, "weight_kept_percent": 100, "on_the_dopant_percent": 0.8}, "next_valleys": [{"band": "conduction", "at": "L", "from_the_edge_when_undoped_eV": 0.24, "change_eV": 0.015}, {"band": "conduction", "at": "Γ", "from_the_edge_when_undoped_eV": 0.508, "change_eV": 0.014}], "free_electrons": {"with_the_dopant": {"fermi_level_above_the_conduction_edge_eV": 0.224, "fermi_level_above_the_valence_edge_eV": 2.433, "optical_mass_in_electron_masses": 0.427, "unscreened_plasma_energy_eV": 1.58}, "undoped_in_a_uniform_background": {"gap_change_eV": -0.03, "fermi_level_above_the_conduction_edge_eV": 0.232, "optical_mass_in_electron_masses": 0.415, "unscreened_plasma_energy_eV": 1.6}, "undoped_with_rigid_bands": {"fermi_level_above_the_conduction_edge_eV": 0.228, "optical_mass_in_electron_masses": 0.418, "unscreened_plasma_energy_eV": 1.59, "states_at_the_fermi_level_per_eV_cm3": 5.3e+21}}, "band_at_the_fermi_surface": {"slope_over_the_undoped_band's": 0.98, "at_each_pair_of_k_points": [1.03, 0.95, 0.97, 0.98], "with_only_the_seven_nearest_put_down_to_the_array": 0.96, "with_the_array's_own_slowing": 0.92, "weight_kept_percent": 91, "on_the_dopant_percent": 7.7, "mostly_in_its_shell": "s", "on_the_replaced_atom_when_undoped_percent": 1.9}}, "r²SCAN, a meta-GGA": {"k_mesh": "6×6×6, shifted off Γ", "spin": "It was started with a moment, and lost it.", "outcome": "Each dopant gives 1 free electron to the host's conduction band, or 7.7×10²⁰ cm⁻³.", "undoped_gap_eV": 1.85, "gap_change_eV": -0.04, "conduction_edge": {"shift_eV": -0.078, "weight_kept_percent": 96, "on_the_dopant_percent": 6.6}, "valence_edge": {"shift_eV": -0.038, "weight_kept_percent": 100, "on_the_dopant_percent": 0.7}, "next_valleys": [{"band": "conduction", "at": "L", "from_the_edge_when_undoped_eV": 0.184, "change_eV": 0.013}, {"band": "conduction", "at": "Γ", "from_the_edge_when_undoped_eV": 0.486, "change_eV": 0.005}], "free_electrons": {"with_the_dopant": {"fermi_level_above_the_conduction_edge_eV": 0.208, "fermi_level_above_the_valence_edge_eV": 2.018, "optical_mass_in_electron_masses": 0.434, "unscreened_plasma_energy_eV": 1.57}, "undoped_in_a_uniform_background": {"gap_change_eV": -0.009, "fermi_level_above_the_conduction_edge_eV": 0.216, "optical_mass_in_electron_masses": 0.417, "unscreened_plasma_energy_eV": 1.6}, "undoped_with_rigid_bands": {"fermi_level_above_the_conduction_edge_eV": 0.215, "optical_mass_in_electron_masses": 0.417, "unscreened_plasma_energy_eV": 1.6, "states_at_the_fermi_level_per_eV_cm3": 6.6e+21}, "rigid_bands'_change_with_spin_orbit_coupling": {"fermi_level's_depth_eV": 0.0, "optical_mass_percent": 0}}, "band_at_the_fermi_surface": {"slope_over_the_undoped_band's": 0.96, "at_each_pair_of_k_points": [1.02, 0.93, 0.95, 0.97], "with_only_the_seven_nearest_put_down_to_the_array": 0.94, "with_the_array's_own_slowing": 0.89, "weight_kept_percent": 87, "on_the_dopant_percent": 8.3, "mostly_in_its_shell": "s", "on_the_replaced_atom_when_undoped_percent": 1.9}}, "TASK, a meta-GGA made for band gaps": {"k_mesh": "6×6×6, shifted off Γ", "spin": "It was started with a moment, and lost it.", "outcome": "Each dopant gives 1 free electron to the host's conduction band, or 7.7×10²⁰ cm⁻³.", "undoped_gap_eV": 2.371, "gap_change_eV": -0.081, "conduction_edge": {"shift_eV": -0.109, "weight_kept_percent": 84, "on_the_dopant_percent": 10.0, "split_between": [{"shift_eV": -0.109, "weight_percent": 82}, {"shift_eV": 0.057, "weight_percent": 7}, {"shift_eV": 0.243, "weight_percent": 9}]}, "valence_edge": {"shift_eV": -0.028, "weight_kept_percent": 100, "on_the_dopant_percent": 0.7}, "next_valleys": [{"band": "conduction", "at": "L", "from_the_edge_when_undoped_eV": 0.232, "change_eV": 0.035}, {"band": "conduction", "at": "Γ", "from_the_edge_when_undoped_eV": 0.797, "change_eV": 0.032}], "free_electrons": {"with_the_dopant": {"fermi_level_above_the_conduction_edge_eV": 0.211, "fermi_level_above_the_valence_edge_eV": 2.501, "optical_mass_in_electron_masses": 0.449, "unscreened_plasma_energy_eV": 1.54}, "undoped_in_a_uniform_background": {"gap_change_eV": -0.023, "fermi_level_above_the_conduction_edge_eV": 0.225, "optical_mass_in_electron_masses": 0.4, "unscreened_plasma_energy_eV": 1.63}, "undoped_with_rigid_bands": {"fermi_level_above_the_conduction_edge_eV": 0.22, "optical_mass_in_electron_masses": 0.399, "unscreened_plasma_energy_eV": 1.63, "states_at_the_fermi_level_per_eV_cm3": 6.2e+21}}, "band_at_the_fermi_surface": {"slope_over_the_undoped_band's": 0.89, "at_each_pair_of_k_points": [1.0, 0.83, 0.87, 0.9], "with_only_the_seven_nearest_put_down_to_the_array": 0.85, "with_the_array's_own_slowing": 0.75, "weight_kept_percent": 70, "on_the_dopant_percent": 12.0, "mostly_in_its_shell": "s", "on_the_replaced_atom_when_undoped_percent": 1.9}}, "LAK, a meta-GGA made for gaps and bonding": {"k_mesh": "6×6×6, shifted off Γ", "spin": "It was started with a moment, and lost it.", "outcome": "Each dopant gives 1 free electron to the host's conduction band, or 7.7×10²⁰ cm⁻³.", "undoped_gap_eV": 2.245, "gap_change_eV": -0.037, "conduction_edge": {"shift_eV": -0.078, "weight_kept_percent": 95, "on_the_dopant_percent": 7.5}, "valence_edge": {"shift_eV": -0.04, "weight_kept_percent": 100, "on_the_dopant_percent": 0.8}, "next_valleys": [{"band": "conduction", "at": "L", "from_the_edge_when_undoped_eV": 0.23, "change_eV": 0.009}, {"band": "conduction", "at": "Γ", "from_the_edge_when_undoped_eV": 0.665, "change_eV": 0.013}], "free_electrons": {"with_the_dopant": {"fermi_level_above_the_conduction_edge_eV": 0.203, "fermi_level_above_the_valence_edge_eV": 2.41, "optical_mass_in_electron_masses": 0.464, "unscreened_plasma_energy_eV": 1.51}, "undoped_in_a_uniform_background": {"gap_change_eV": 0.0, "fermi_level_above_the_conduction_edge_eV": 0.211, "optical_mass_in_electron_masses": 0.441, "unscreened_plasma_energy_eV": 1.55}, "undoped_with_rigid_bands": {"fermi_level_above_the_conduction_edge_eV": 0.212, "optical_mass_in_electron_masses": 0.44, "unscreened_plasma_energy_eV": 1.55, "states_at_the_fermi_level_per_eV_cm3": 5.9e+21}}, "band_at_the_fermi_surface": {"slope_over_the_undoped_band's": 0.95, "at_each_pair_of_k_points": [1.01, 0.91, 0.94, 0.95], "with_only_the_seven_nearest_put_down_to_the_array": 0.92, "with_the_array's_own_slowing": 0.87, "weight_kept_percent": 85, "on_the_dopant_percent": 9.4, "mostly_in_its_shell": "s", "on_the_replaced_atom_when_undoped_percent": 1.9}}, "agreement": "The methods agree on the number of free carriers. At the undoped lattice the gap narrows in HSE06, r²SCAN, TASK and LAK. Against the rigid bands', the optical mass changes by no more than 8% in HSE06, r²SCAN and LAK, and rises in TASK. That difference may be due to the correction for the array, rather than to the functionals."}, "run_times": ["PBEsol relaxation of a doped cell in VASP, 6 runs (64 atoms): 178 to 394 s each on 8 vCPUs (AMD EPYC, Intel Xeon).", "r²SCAN relaxation of a doped cell in VASP, 3 runs (64 atoms): 419 to 3,623 s each on 32 vCPUs (AMD EPYC, Intel Xeon).", "r²SCAN bands of the doped cell in VASP, 2 runs (64 atoms): 882 to 1,094 s each on 32 vCPUs (AMD EPYC).", "r²SCAN stress of the doped cell in VASP (64 atoms): 2,578 s on 32 vCPUs (AMD EPYC).", "r²SCAN stress of the undoped cell in VASP (64 atoms): 1,033 s on 32 vCPUs (Intel Xeon).", "r²SCAN bands of the undoped cell in VASP (64 atoms): 984 s on 32 vCPUs (AMD EPYC).", "r²SCAN bands of the undoped cell with carriers in a uniform background in VASP (64 atoms): 1,163 s on 32 vCPUs (AMD EPYC).", "TASK bands of the doped cell in VASP (64 atoms): 5,877 s on 32 vCPUs (AMD EPYC).", "TASK bands of the undoped cell in VASP (64 atoms): 3,994 s on 32 vCPUs (AMD EPYC).", "TASK bands of the undoped cell with carriers in a uniform background in VASP (64 atoms): 3,231 s on 32 vCPUs (AMD EPYC).", "LAK bands of the doped cell in VASP (64 atoms): 1,961 s on 32 vCPUs (Intel Xeon).", "LAK bands of the undoped cell in VASP (64 atoms): 972 s on 32 vCPUs (AMD EPYC).", "LAK bands of the undoped cell with carriers in a uniform background in VASP (64 atoms): 1,326 s on 32 vCPUs (Intel Xeon).", "HSE06 bands of the doped cell in VASP (64 atoms): 4,199 s on 32 vCPUs (AMD EPYC).", "HSE06 bands of the undoped cell in VASP (64 atoms): 5,835 s on 32 vCPUs (AMD EPYC).", "HSE06 bands of the undoped cell with carriers in a uniform background in VASP (64 atoms): 5,178 s on 32 vCPUs (AMD EPYC)."]}